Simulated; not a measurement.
{"material": "PbI₂ on In₂Se₃-down", "family": "stacked monolayers of unlike semiconductors", "design": {"first": "In2Se3-down", "second": "PbI2"}, "what": "The band offsets of one monolayer on another. The barrier for an electron is the second sheet's conduction edge less the first's, and for a hole the first's valence edge less the second's. Where a sheet's two faces are of different elements, the one named last faces the other sheet. A polar sheet's free structure may be given either way up. No sheet's stability was tested. Structures are Cartesian, in Å.", "method": "The programs are VASP 6.6.1 (our patched build r9) and our DFT code, both without spin polarisation. Each free sheet is relaxed in r²SCAN+rVV10 in VASP, within its structure type, after a rough relaxation in PBEsol. Its band edges against the vacuum are from HSE06 in VASP, plus a shift by spin–orbit coupling. Its r²SCAN edges, which are given for comparison, are also VASP's, without the coupling. For In₂Se₃-down, the spin–orbit shift is from r²SCAN in VASP. The rise in the vacuum level across In₂Se₃-down is from HSE06 in VASP, without the coupling. For PbI₂, the spin–orbit shift is the difference between HSE06's bands with and without the coupling, in our DFT code. That sheet's bands are then interpolated onto a finer k-mesh, with the help of r²SCAN's bands with the coupling, also from our DFT code. A slightly strained common cell gives the spacing, the binding and the dipole that joining makes, which is added to the offsets. The stack is relaxed in r²SCAN+rVV10 in VASP, with no dipole correction, and then in our DFT code, with a dipole correction, to forces of 0.03 eV/Å. Its binding and dipole are from single points in r²SCAN+rVV10 in our DFT code, with a dipole correction and without spin–orbit coupling. The common cell stands for a twisted or incommensurate stack, on which the spacing and binding depend. The sheets' mixing of states and screening of each other are left out, as are excitons, and an alloy is one ordered cell. The check against measurements used only VASP, with spin–orbit shifts from r²SCAN, so the steps in our DFT code are untested against measurement.", "check_against_measurements": {"summary": "No barrier for electrons was scored against a measurement in this family. Five between dichalcogenides of Mo, W or Pt were missed by 0.07 eV on average (Baranowski 2017, Li 2021, Catanzaro 2023, Zhao 2024, Zhang 2025). The one that was found for another sheet, from MoS₂ into BN, is converted from two measurements for holes that disagree (Xing 2020, Huberich 2026), and the calculation is 1.3 eV under their mean. The barrier for holes failed its check, mostly through doubtful measurements that it missed by up to 2.8 eV, as from WSe₂ into SnS₂ (Zribi 2019). It was 0.4 to 0.5 eV too small into BN from three dichalcogenides (Ulstrup 2019, Sushko 2020, Magorrian 2022), and 0.4 too large from MoSe₂ into PbI₂ (Xiao 2020). From WS₂ into GaS it is 0.97 eV, against 0.58 for stoichiometric GaS and 0.92 for a sulphur-poor film (Lu 2021). The least change below is a guess from those misses. No binding energy was checked.", "properties": {"barrier for electrons": {"bar": "unchecked", "least_change_taken_as_resolved": "0.6 eV"}}, "failed": {"barrier for holes": "an error in a change of 1.12 eV, against a bar of 0.35 and 1.07 for predicting no change, mostly through three doubtful measurements among nine"}}, "caution": "Some of these results are doubtful; see the notes after them.", "first": {"name": "In2Se3-down", "formula": "In2Se3", "structure_type": "the polar α form, whose octahedral In is nearer the other sheet for up, and whose tetrahedral In for down", "edges_against_the_facing_vacuum_eV": {"r2SCAN": {"valence": -5.31, "conduction": -4.104}, "HSE06": {"valence": -5.556, "conduction": -3.999}, "HSE06_with_spin_orbit_shift": {"valence": -5.501, "conduction": -3.997}}, "edges_in_this_cell's_zone": ["Γ", "Γ"], "gap_eV": 1.504, "least_direct_gap_eV": 1.504, "vacuum_rise_from_far_to_facing_side_eV": -1.433, "before_relaxing": {"symbols": ["Se", "In", "Se", "In", "Se"], "cell": [[4.0348, 0.0, 0.0], [-2.0174, 3.494239, 0.0], [0.0, 0.0, 20.217328]], "positions": [[0.0, 0.0, 7.0], [0.0, 2.329493, 8.199109], [0.0, 2.329493, 10.819109], [2.0174, 1.164746, 12.018218], [0.0, 0.0, 13.217328]]}, "relaxed": {"symbols": ["Se", "In", "Se", "In", "Se"], "cell": [[4.032916, 0.0, 0.0], [-2.016458, 3.492607, 0.0], [0.0, 0.0, 20.744168]], "positions": [[0.0, 0.0, 7.0], [-0.0, 2.328405, 8.237844], [-0.0, 2.328405, 10.748834], [2.016458, 1.164202, 12.42927], [0.0, 0.0, 13.744168]]}}, "second": {"name": "PbI2", "formula": "PbI2", "structure_type": "octahedra, like CdI₂", "edges_against_the_facing_vacuum_eV": {"r2SCAN": {"valence": -6.648, "conduction": -3.652}, "HSE06": {"valence": -6.923, "conduction": -3.611}, "HSE06_with_spin_orbit_shift": {"valence": -6.747, "conduction": -4.297}}, "edges_in_this_cell's_zone": ["0.29 Å⁻¹ from Γ", "Γ"], "gap_eV": 2.45, "least_direct_gap_eV": 2.702, "vacuum_rise_from_far_to_facing_side_eV": 0.0, "before_relaxing": {"symbols": ["I", "Pb", "I"], "cell": [[4.4902, 0.0, 0.0], [-2.2451, 3.888627, 0.0], [0.0, 0.0, 17.543427]], "positions": [[0.0, 2.592418, 7.0], [0.0, 0.0, 8.771713], [2.2451, 1.296209, 10.543427]]}, "relaxed": {"symbols": ["I", "Pb", "I"], "cell": [[4.564774, 0.0, 0.0], [-2.282387, 3.95321, 0.0], [0.0, 0.0, 17.767776]], "positions": [[-0.0, 2.635473, 7.0], [-0.0, 0.0, 8.883888], [2.282387, 1.317737, 10.767776]]}}, "alignment": "type II, with electrons in PbI₂ and holes in In₂Se₃-down, 1.16 eV apart", "barriers_from_first_into_second_eV": {"electron": -0.341, "hole": 1.287}, "stack": {"principal_strains": [[-0.0009, -0.0009], [0.0009, 0.0009]], "spacing_A": 3.583, "rigid_binding_meV_per_A2": 9.93, "rise_of_second_sheet_by_the_dipole_eV": -0.041, "before_relaxing": {"symbols": ["Se", "In", "Se", "In", "Se", "Se", "In", "Se", "In", "Se", "Se", "In", "Se", "In", "Se", "Se", "In", "Se", "In", "Se", "Se", "In", "Se", "In", "Se", "Se", "In", "Se", "In", "Se", "Se", "In", "Se", "In", "Se", "Se", "In", "Se", "In", "Se", "Se", "In", "Se", "In", "Se", "I", "Pb", "I", "I", "Pb", "I", "I", "Pb", "I", "I", "Pb", "I", "I", "Pb", "I", "I", "Pb", "I", "I", "Pb", "I"], "cell": [[12.088007, 0.0, 0.0], [-6.044004, 10.46852, 0.0], [0.0, 0.0, 27.985944]], "positions": [[0.0, 0.0, 13.744168], [-0.0, 2.326338, 12.506324], [-0.0, 2.326338, 9.995334], [2.014668, 1.163169, 8.314898], [0.0, 0.0, 7.0], [-2.014668, 3.489507, 13.744168], [-2.014668, 5.815845, 12.506324], [-2.014668, 5.815845, 9.995334], [-0.0, 4.652675, 8.314898], [-2.014668, 3.489507, 7.0], [-4.029336, 6.979013, 13.744168], [-4.029336, 9.305352, 12.506324], [-4.029336, 9.305352, 9.995334], [-2.014668, 8.142182, 8.314898], [-4.029336, 6.979013, 7.0], [4.029336, 0.0, 13.744168], [4.029336, 2.326338, 12.506324], [4.029336, 2.326338, 9.995334], [6.044003, 1.163169, 8.314898], [4.029336, 0.0, 7.0], [2.014668, 3.489507, 13.744168], [2.014668, 5.815845, 12.506324], [2.014668, 5.815845, 9.995334], [4.029336, 4.652675, 8.314898], [2.014668, 3.489507, 7.0], [-0.0, 6.979013, 13.744168], [-0.0, 9.305352, 12.506324], [-0.0, 9.305352, 9.995334], [2.014668, 8.142182, 8.314898], [-0.0, 6.979013, 7.0], [8.058671, 0.0, 13.744168], [8.058671, 2.326338, 12.506324], [8.058671, 2.326338, 9.995334], [10.073339, 1.163169, 8.314898], [8.058671, 0.0, 7.0], [6.044003, 3.489507, 13.744168], [6.044003, 5.815845, 12.506324], [6.044003, 5.815845, 9.995334], [8.058671, 4.652675, 8.314898], [6.044003, 3.489507, 7.0], [4.029336, 6.979013, 13.744168], [4.029335, 9.305352, 12.506324], [4.029335, 9.305352, 9.995334], [6.044003, 8.142182, 8.314898], [4.029336, 6.979013, 7.0], [5.490575, 1.167002, 20.985944], [8.080862, 1.665503, 19.102056], [6.354003, 3.659507, 17.218168], [4.627146, 5.653511, 20.985944], [7.217432, 6.152012, 19.102056], [5.490574, 8.146015, 17.218168], [1.173429, 2.662505, 20.985944], [3.763716, 3.161006, 19.102056], [2.036858, 5.15501, 17.218168], [3.763716, 10.140019, 20.985944], [0.31, 0.17, 19.102056], [10.671148, 2.164004, 17.218168], [0.31, 7.149014, 20.985944], [2.900287, 7.647514, 19.102056], [1.173429, 9.641518, 17.218168], [8.944291, 4.158008, 20.985944], [-0.553429, 4.656509, 19.102056], [-2.280288, 6.650512, 17.218168], [-4.007145, 8.644516, 20.985944], [-1.416858, 9.143017, 19.102056], [2.900287, 0.668501, 17.218168]]}, "relaxed": {"symbols": ["Se", "In", "Se", "In", "Se", "Se", "In", "Se", "In", "Se", "Se", "In", "Se", "In", "Se", "Se", "In", "Se", "In", "Se", "Se", "In", "Se", "In", "Se", "Se", "In", "Se", "In", "Se", "Se", "In", "Se", "In", "Se", "Se", "In", "Se", "In", "Se", "Se", "In", "Se", "In", "Se", "I", "Pb", "I", "I", "Pb", "I", "I", "Pb", "I", "I", "Pb", "I", "I", "Pb", "I", "I", "Pb", "I", "I", "Pb", "I"], "cell": [[12.088007, 0.0, 0.0], [-6.044004, 10.46852, 0.0], [0.0, 0.0, 28.173275]], "positions": [[0.007605, -0.068951, 13.80431], [-0.007333, 2.250086, 12.546775], [-0.004004, 2.249795, 10.03781], [2.019082, 1.086754, 8.34995], [0.006192, -0.077263, 7.039939], [-2.03064, 3.434507, 13.758162], [-2.017703, 5.767776, 12.542397], [-2.017444, 5.747181, 10.034174], [0.002401, 4.578976, 8.362719], [-2.002858, 3.421792, 7.028555], [8.034648, 6.899721, 13.785179], [-4.029825, 9.228926, 12.551219], [-4.028173, 9.229231, 10.042054], [-2.010571, 8.060988, 8.353969], [8.058077, 6.911466, 7.035372], [4.052191, -0.093483, 13.771976], [4.013113, 2.224559, 12.514277], [4.027294, 2.241338, 10.008871], [6.046854, 1.084465, 8.312119], [4.025519, -0.088445, 7.029801], [2.01874, 3.390985, 13.787991], [2.012045, 5.727577, 12.558611], [2.016737, 5.735378, 10.048482], [4.02593, 4.576422, 8.340172], [2.007688, 3.414082, 7.038429], [0.005765, 6.908467, 13.800266], [0.024414, 9.221972, 12.530775], [0.008757, 9.232214, 10.023745], [2.014289, 8.065395, 8.356199], [0.004511, 6.899016, 7.042458], [8.08377, -0.054806, 13.744342], [8.06735, 2.259943, 12.49083], [8.058225, 2.253724, 9.987911], [10.076649, 1.091592, 8.335181], [8.069351, -0.085374, 7.024372], [6.035301, 3.394772, 13.718032], [6.030462, 5.74077, 12.523994], [6.042642, 5.735173, 10.017422], [8.0575, 4.576854, 8.321392], [6.036183, 3.41719, 7.014917], [4.02808, 6.89561, 13.794173], [4.054409, 9.220973, 12.542877], [4.036674, 9.229308, 10.034637], [6.042285, 8.065888, 8.355643], [4.025464, 6.906047, 7.03995], [5.467848, 1.340413, 21.110331], [8.081845, 1.816076, 19.264405], [6.385439, 3.84951, 17.414569], [4.619777, 5.830292, 21.106657], [7.233493, 6.337287, 19.259451], [5.517479, 8.314172, 17.34316], [1.165626, 2.850937, 21.104277], [3.751749, 3.341831, 19.226529], [2.049258, 5.33905, 17.304829], [3.748541, 10.276474, 21.1342], [0.306536, 0.31941, 19.264581], [10.676106, 2.258646, 17.364864], [0.304191, 7.297318, 21.073666], [2.901386, 7.809087, 19.207674], [1.123792, 9.800198, 17.376363], [8.980349, 4.321909, 21.103372], [-0.54783, 4.814782, 19.183561], [-2.281323, 6.822057, 17.334698], [-4.003523, 8.811777, 21.164573], [-1.445728, 9.311382, 19.239544], [2.855448, 0.854409, 17.359302]]}}, "notes_on_the_results": {"known_limit": "In In₂Se₃'s name, up and down say only which of its faces meets the other sheet: the one nearer its octahedral In for up, and the one nearer its tetrahedral In for down. So one word means opposite directions of polarisation in the first sheet and in the second, and a stack of one of each has both sheets polarised the same way."}, "run_times": ["HSE06 bands of a free sheet in our DFT code, on 12×12 k-points (3 atoms): 80 s on 16 vCPUs (Intel Xeon).", "HSE06 bands of a free sheet with spin–orbit coupling in our DFT code, on 12×12 k-points (3 atoms): 552 s on 16 vCPUs (Intel Xeon).", "r²SCAN bands of a free sheet with spin–orbit coupling in our DFT code, on 24×24 k-points (3 atoms): 36 s on 16 vCPUs (Intel Xeon).", "relaxation in r²SCAN+rVV10, in our DFT code (66 atoms): 92 s on 16 vCPUs (AMD EPYC).", "single point in r²SCAN+rVV10, in our DFT code, 2 runs (45 to 66 atoms): 22 to 39 s each on 16 vCPUs (AMD EPYC, Intel Xeon).", "single point in r²SCAN+rVV10, in our DFT code (21 atoms): 28 s on 8 vCPUs (AMD EPYC)."]}